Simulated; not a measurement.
{"formula": "TlHg2PaCl6", "space_group": "Fm-3m", "property": "effective masses", "method": {"name": "r²SCAN+rVV10 without spin–orbit coupling or phonons, as the bare bands' conductivity masses, averaged over each edge's carriers at 300 K", "program": "The DFT code and BoltzTraP2 26.3.1"}, "notes": ["The distance to the next band is the least at one k-point, among the states within 0.1 eV of the edge.", "A density-of-states mass gives the effective density of states at 300 K, and can lie under the conductivity mass where a band isn't parabolic.", "Values are capped at 50 mₑ. A heavier mass is only rough, and the interpolation's noise can make it far too light.", "In reality an actinide's 5f bands are much changed by spin–orbit coupling and by correlation, which are left out, so the figures for any edge that is made of them are only a rough guide.", "The remaining notes are on the crystal's structure and ground state.", "Few compounds of Pa have been made, so a missing competing phase is likelier than usual.", "Where empty 5f levels set the gap, that in r²SCAN+rVV10 can be far narrower than a hybrid functional's, and we haven't tested it against measurement.", "With spin–orbit coupling a gap in r²SCAN+rVV10 is usually too narrow, so it needn't be nearer the real one than the gap without."], "caution": "Some of these results are doubtful; see the notes after them.", "structure": {"cell": {"a": 11.283}, "sites": [["Tl", "4a", 0, 0, 0], ["Hg", "8c", 0.25, 0.25, 0.25], ["Pa", "4b", 0.5, 0.5, 0.5], ["Cl", "24e", 0.2743, 0, 0]], "relaxed_in": "r²SCAN+rVV10", "starting_structure": "a calculated one from the Alexandria database"}, "values": {"electron_mass_mₑ": "over 50", "electron_density_of_states_mass_mₑ": 30, "effective_density_of_conduction_states_at_300_K_per_cm3": 4e+21, "conduction_bottom_at": "X", "distance_to_the_next_conduction_band_eV": 0.28, "hole_mass_mₑ": 3.7, "hole_density_of_states_mass_mₑ": 10, "effective_density_of_valence_states_at_300_K_per_cm3": 8.2e+20, "valence_top_at": "X", "distance_to_the_next_valence_band_eV": 0.0}, "ground_state": {"method": "r²SCAN+rVV10", "program": "dft", "energy_above_hull_meV_per_atom": 107, "magnetic_order": "none"}, "notes_on_the_results": {"notes": ["Electrons, whose edge lies at X: 180 mₑ in all directions. Their density-of-states mass, with all bands and valleys, is 29.5 mₑ. At the edge's own wavevector, the next band lies 0.28 eV higher. Among the states within 0.1 eV of the edge, that vertical distance is no smaller."], "on_the_method": {"known_error": "We have no test on bands as narrow as its electrons' and holes', whose masses depend strongly on the functional, and whose real carriers often hop as small polarons."}}, "run_times": {"this_property": ["r²SCAN+rVV10 single point with band energies, 2 runs (10 atoms, 3×3×3 k-mesh): 8 s (bands at 1 k-point) and 15 s (bands at 16 k-points) on 4 vCPUs (Intel Xeon).", "r²SCAN+rVV10 single point with band energies, 4 runs (10 atoms, 3×3×3 k-mesh): from 9 s (bands at 66 k-points) to 46 s (bands at 320 k-points) on 16 vCPUs (Intel Xeon), summing to 95 s.", "BoltzTraP2, band interpolation and Boltzmann transport (10 atoms, 6 bands, 126 irreducible k-points): 5 s on 4 vCPUs (Intel Xeon).", "Together these used 27 vCPU-minutes."]}}